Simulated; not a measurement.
{"material": "amorphous SiO₂/largely crystalline HfO₂ with an oxide layer of 50% Mg and 50% W", "family": "dipole layers between amorphous silica and largely crystalline hafnia", "design": {"dopant": "Mg", "codopant": "W", "share": 50}, "added_cations_1e14_per_cm2": {"Mg": 3.63, "W": 3.63}, "method": "Learned potentials made this structure. NEP89 quenched the two films, and PET-MAD relaxed them, and then, with every mass set to 25 u, melted the middle of the stack at 5000 K, held it at 3200 K for 4.5 ps, cooled it to 1400 K in 9 ps and then to 100 K, and relaxed it. r²SCAN at 500 eV (PAW, Γ point, dipole correction) then relaxed it for up to 12 steps, towards 0.12 eV/Å. Atoms tagged 0 stayed where the potentials put them, and those tagged 2 moved as one body. The undoped stacks' and crystalline oxides' values were calculated beforehand in the DFT code, with the same PAW files. A threshold shift is the vacuum step of a blank, which is the same stack with a layer of HfO₂, less this stack's.", "check_against_measurements": "This method missed its check: for six elements, differences between mean shifts were 0.32 V off, where 0.25 was allowed and predicting no change gives 0.44. That supports a large change's direction, and not its size. The other quantities are unchecked. No measured shift was compared for W.", "limits": "There is no silicon channel, gate metal or fixed charge, and the layer was put at the interface by hand. The potentials have no explicit long-range electrostatics. PET-MAD's energies favour large dipoles more than r²SCAN's do, so it probably exaggerates differences between layers. The slab's free faces can set its gap. The melt's height is fixed by an assumed volume for each oxide, which the added thickness mostly repeats.", "note": "This is one small glass. Its step scatters from glass to glass by 0.6 to 1.2 V, depending on the layer, so only the mean of many is a prediction. A state's shares are as the DFT code divides it among the atoms, and another division would give other shares.", "zero_of_the_shifts": "The blank only adds HfO₂ to HfO₂, which should shift nothing, yet its vacuum step lies 0.26 ± 0.05 V from that of the stack with no layer, for an unknown cause. So the zero of these shifts is unsure by about that much, and those from the blank were mostly more negative than the measured ones. This layer's mean shift is negative from the blank and positive from the stack with no layer, so the calculation doesn't show which way it moves a threshold.", "threshold_shift_of_all_cells_V": {"mean": -0.218, "standard_error": 0.084, "cells": 128, "mean_from_the_stack_with_no_layer": 0.047}, "r2SCAN": {"vacuum_step_hafnia_less_silica_eV": -1.245, "slab_gap_eV": 3.356, "highest_filled_state_shares": {"Si": 0.04, "O": 0.94, "Hf": 0.0, "Mg": 0.02, "W": 0.0}, "lowest_empty_state_shares": {"Si": 0.0, "O": 0.38, "Hf": 0.05, "Mg": 0.01, "W": 0.56}, "threshold_shift_V": -0.295, "largest_force_left_eV_per_angstrom": 0.1, "dopants": {"Mg": {"effective_coordination_number": 4.0, "oxygen_bond_angstrom": 1.972, "share_of_its_oxygens_on_Si": 0.31, "share_of_its_oxygens_on_Hf": 0.46}, "W": {"effective_coordination_number": 4.47, "oxygen_bond_angstrom": 1.831, "share_of_its_oxygens_on_Si": 0.06, "share_of_its_oxygens_on_Hf": 0.67}}, "Si_O_Si_bridges": 44, "oxygens_on_one_Si": 9, "O_O_bonds": 0}, "structure_from_the_learned_potentials": {"cell_angstrom": [10.5, 10.5, 30.0], "elements": "Si O Si O O O O Si Si Si O Si Si O O O O O Si O O O Si Si O O Si O O Si Si O Si O O O O O Si O O Si O O O O O Si Si O O O O Si Si O O O O O O Si Si O O O O Si O Si O O O Hf Hf O Hf Hf O Hf Hf O O O O O O O O O Hf Hf Hf O O O O O O O Hf Hf Hf Hf O O O O Hf O O O Hf O O Hf O O O O O Hf O O O O O Hf O O O O Hf O Hf Hf Hf Hf O O O O O Hf Mg O Mg O Mg O Mg O O O W O W O O O O O O O W W O O", "tags": "111110010000110110011101010101100001001110000101001011000001110010111011222111211211211111222111121211121212111112122212112122121112111112111221111111111111111111111111", "positions_angstrom": [[6.292, 6.991, 9.741], [9.533, 9.409, 12.353], [1.703, 4.502, 10.702], [3.362, 1.233, 12.483], [7.349, 0.505, 10.052], [4.228, 0.771, 6.18], [3.615, 0.023, 8.534], [0.042, 6.793, 10.318], [8.544, 1.323, 6.296], [1.654, 8.799, 6.8], [7.317, 7.693, 6.277], [6.32, 3.353, 6.332], [5.518, 5.449, 12.498], [6.696, 2.786, 10.563], [10.498, 6.438, 8.721], [6.116, 6.076, 11.097], [6.956, 2.462, 13.186], [3.289, 8.769, 6.631], [4.272, 9.977, 7.15], [6.576, 8.544, 10.141], [0.772, 0.739, 12.458], [7.176, 8.448, 12.569], [1.027, 1.058, 6.011], [5.589, 2.961, 9.379], [3.034, 5.487, 8.197], [4.256, 2.209, 10.05], [7.544, 6.204, 6.92], [9.051, 7.253, 10.866], [8.376, 9.32, 8.16], [2.969, 1.939, 11.002], [7.254, 1.497, 11.445], [3.107, 3.1, 7.306], [0.102, 6.146, 7.141], [7.594, 2.522, 5.747], [7.888, 10.376, 5.88], [8.815, 1.45, 11.933], [9.104, 5.886, 6.613], [1.35, 9.315, 8.342], [2.09, 0.289, 13.296], [9.896, 0.102, 10.02], [0.407, 5.354, 11.095], [2.081, 4.222, 7.841], [1.308, 1.248, 7.617], [0.946, 4.78, 6.834], [2.177, 1.953, 5.233], [2.122, 3.205, 11.566], [8.712, 1.345, 7.94], [6.122, 9.225, 11.582], [7.343, 9.203, 6.88], [6.665, 4.953, 6.339], [6.149, 0.362, 12.066], [1.139, 9.95, 5.753], [9.102, 6.816, 18.398], [4.009, 5.635, 9.416], [8.544, 0.18, 9.064], [5.803, 9.532, 7.272], [6.145, 2.661, 7.81], [0.892, 7.412, 6.492], [7.179, 6.339, 8.498], [2.175, 4.025, 14.844], [1.449, 3.787, 9.254], [9.93, 0.3, 11.656], [2.012, 0.276, 8.728], [4.918, 3.121, 5.495], [3.026, 5.507, 10.715], [10.025, 1.533, 5.651], [2.008, 0.882, 10.217], [8.723, 8.027, 12.271], [5.128, 4.492, 9.293], [3.613, 2.255, 6.006], [4.713, 7.071, 9.264], [4.623, 8.769, 11.883], [2.009, 9.587, 22.918], [9.015, 7.915, 24.048], [0.276, 5.479, 22.44], [0.266, 3.591, 21.38], [9.03, 2.582, 21.803], [5.043, 2.241, 13.577], [9.024, 4.489, 22.946], [3.458, 3.822, 19.224], [5.377, 7.439, 20.078], [7.266, 6.67, 24.176], [3.914, 5.927, 20.308], [7.231, 1.052, 21.653], [5.513, 1.523, 23.622], [1.843, 4.561, 18.313], [5.863, 9.538, 19.723], [7.286, 3.598, 21.368], [3.847, 0.27, 17.716], [6.575, 0.906, 17.65], [3.756, 0.188, 23.455], [7.257, 0.187, 23.467], [5.512, 7.924, 24.042], [6.471, 6.869, 18.26], [3.799, 3.6, 21.342], [1.995, 9.98, 19.703], [2.44, 2.167, 19.792], [3.768, 9.11, 24.758], [4.367, 8.18, 18.148], [9.016, 1.519, 23.638], [10.431, 0.138, 19.718], [3.938, 0.081, 19.844], [1.963, 0.717, 16.806], [3.776, 5.482, 22.438], [1.885, 7.341, 18.448], [2.014, 1.523, 23.62], [7.242, 6.597, 20.611], [2.004, 7.016, 22.242], [5.643, 2.611, 16.808], [3.714, 1.003, 21.666], [1.275, 6.646, 14.304], [7.529, 5.797, 15.94], [1.976, 2.54, 21.799], [5.526, 4.496, 22.935], [0.235, 6.288, 20.431], [0.255, 0.185, 23.465], [5.506, 7.016, 22.236], [3.765, 6.668, 24.179], [5.014, 3.565, 15.062], [0.261, 9.105, 24.767], [1.933, 9.11, 16.448], [7.186, 0.597, 19.57], [7.255, 9.108, 24.767], [0.5, 2.423, 16.357], [2.025, 4.493, 22.937], [0.266, 6.664, 24.185], [5.407, 1.702, 19.943], [7.28, 5.48, 22.438], [0.348, 1.062, 21.607], [5.259, 0.95, 15.304], [0.358, 0.366, 17.842], [5.514, 9.588, 22.906], [5.444, 9.961, 16.649], [8.595, 9.531, 19.533], [7.697, 3.982, 14.502], [9.035, 7.615, 20.284], [5.58, 2.563, 21.847], [2.011, 7.919, 24.047], [0.324, 5.282, 16.518], [0.116, 8.837, 20.768], [3.806, 8.651, 20.746], [9.018, 7.012, 22.24], [9.009, 9.583, 22.921], [1.915, 8.017, 20.404], [0.436, 5.933, 18.43], [5.102, 3.889, 18.191], [4.083, 8.263, 13.738], [2.981, 2.673, 17.102], [2.777, 8.338, 11.365], [2.452, 9.248, 13.109], [3.748, 5.124, 14.614], [7.108, 8.733, 16.488], [9.213, 7.06, 13.451], [1.146, 7.849, 10.686], [1.55, 3.8, 16.477], [8.98, 1.656, 19.882], [10.182, 6.282, 14.83], [4.763, 3.968, 12.491], [3.185, 6.209, 16.221], [2.143, 0.803, 14.804], [4.325, 8.607, 15.617], [6.821, 5.321, 13.423], [9.58, 4.576, 14.343], [9.546, 7.498, 16.029], [3.041, 7.807, 16.991], [7.766, 7.127, 17.061], [7.396, 3.143, 16.244], [4.432, 6.39, 13.297]]}, "structure_after_r2SCAN": {"cell_angstrom": [10.5, 10.5, 30.0], "elements": "Si O Si O O O O Si Si Si O Si Si O O O O O Si O O O Si Si O O Si O O Si Si O Si O O O O O Si O O Si O O O O O Si Si O O O O Si Si O O O O O O Si Si O O O O Si O Si O O O Hf Hf O Hf Hf O Hf Hf O O O O O O O O O Hf Hf Hf O O O O O O O Hf Hf Hf Hf O O O O Hf O O O Hf O O Hf O O O O O Hf O O O O O Hf O O O O Hf O Hf Hf Hf Hf O O O O O Hf Mg O Mg O Mg O Mg O O O W O W O O O O O O O W W O O", "tags": "111110010000110110011101010101100001001110000101001011000001110010111011222111211211211111222111121211121212111112122212112122121112111112111221111111111111111111111111", "positions_angstrom": [[6.322, 6.953, 9.764], [9.615, 9.395, 12.359], [1.73, 4.449, 10.71], [3.429, 1.142, 12.428], [7.368, 0.482, 10.07], [4.228, 0.771, 6.18], [3.615, 0.023, 8.534], [0.124, 6.772, 10.311], [8.544, 1.323, 6.296], [1.654, 8.799, 6.8], [7.317, 7.693, 6.277], [6.32, 3.353, 6.332], [5.667, 5.294, 12.452], [6.737, 2.757, 10.541], [10.498, 6.438, 8.721], [6.232, 5.976, 11.069], [7.069, 2.34, 13.072], [3.289, 8.769, 6.631], [4.272, 9.977, 7.15], [6.649, 8.49, 10.17], [0.843, 0.702, 12.454], [7.292, 8.385, 12.598], [1.027, 1.058, 6.011], [5.618, 2.95, 9.379], [3.034, 5.487, 8.197], [4.281, 2.196, 10.035], [7.544, 6.204, 6.92], [9.153, 7.255, 10.873], [8.376, 9.32, 8.16], [3.01, 1.912, 10.996], [7.324, 1.487, 11.46], [3.107, 3.1, 7.306], [0.102, 6.146, 7.141], [7.594, 2.522, 5.747], [7.888, 10.376, 5.88], [8.918, 1.445, 11.871], [9.104, 5.886, 6.613], [1.35, 9.315, 8.342], [2.174, 0.173, 13.216], [9.924, 0.062, 9.991], [0.448, 5.325, 11.089], [2.081, 4.222, 7.841], [1.308, 1.248, 7.617], [0.946, 4.78, 6.834], [2.177, 1.953, 5.233], [2.144, 3.152, 11.576], [8.712, 1.345, 7.94], [6.218, 9.151, 11.626], [7.343, 9.203, 6.88], [6.665, 4.953, 6.339], [6.227, 0.294, 12.084], [1.139, 9.95, 5.753], [9.348, 6.444, 18.284], [4.017, 5.601, 9.42], [8.544, 0.18, 9.064], [5.803, 9.532, 7.272], [6.145, 2.661, 7.81], [0.892, 7.412, 6.492], [7.179, 6.339, 8.498], [2.429, 3.684, 14.715], [1.47, 3.755, 9.253], [10.006, 0.27, 11.628], [2.012, 0.276, 8.728], [4.918, 3.121, 5.495], [3.073, 5.41, 10.727], [10.025, 1.533, 5.651], [2.032, 0.861, 10.219], [8.845, 7.99, 12.294], [5.15, 4.481, 9.27], [3.613, 2.255, 6.006], [4.716, 7.052, 9.35], [4.722, 8.678, 11.893], [2.265, 9.133, 22.782], [9.271, 7.462, 23.912], [0.532, 5.025, 22.304], [0.52, 3.149, 21.252], [9.285, 2.135, 21.675], [5.171, 2.014, 13.522], [9.281, 4.036, 22.81], [3.704, 3.424, 19.079], [5.636, 7.013, 19.95], [7.522, 6.217, 24.04], [4.168, 5.488, 20.166], [7.491, 0.602, 21.524], [5.769, 1.07, 23.487], [2.1, 4.229, 18.181], [6.14, 9.102, 19.624], [7.538, 3.149, 21.239], [4.097, -0.075, 17.594], [6.827, 0.551, 17.524], [4.012, -0.266, 23.319], [7.513, -0.266, 23.331], [5.769, 7.47, 23.906], [6.72, 6.49, 18.129], [4.056, 3.159, 21.209], [2.249, 9.56, 19.588], [2.674, 1.763, 19.652], [4.024, 8.656, 24.622], [4.618, 7.852, 18.016], [9.272, 1.066, 23.502], [10.681, -0.286, 19.602], [4.198, -0.362, 19.706], [2.192, 0.404, 16.736], [4.032, 5.029, 22.302], [2.13, 6.991, 18.322], [2.271, 1.07, 23.484], [7.501, 6.158, 20.482], [2.26, 6.563, 22.106], [5.978, 2.3, 16.685], [3.954, 0.553, 21.531], [1.504, 6.49, 14.188], [7.799, 5.517, 15.791], [2.238, 2.096, 21.663], [5.782, 4.042, 22.799], [0.49, 5.867, 20.293], [0.511, -0.268, 23.33], [5.762, 6.562, 22.1], [4.021, 6.215, 24.043], [5.231, 3.299, 15.032], [0.517, 8.652, 24.631], [2.149, 8.8, 16.343], [7.44, 0.169, 19.434], [7.511, 8.655, 24.631], [0.707, 2.135, 16.275], [2.281, 4.04, 22.801], [0.522, 6.211, 24.049], [5.663, 1.253, 19.83], [7.537, 5.026, 22.302], [0.596, 0.625, 21.481], [5.491, 0.688, 15.179], [0.584, 0.024, 17.741], [5.771, 9.135, 22.77], [5.676, 9.659, 16.473], [8.851, 9.104, 19.404], [7.942, 3.799, 14.36], [9.29, 7.196, 20.175], [5.832, 2.113, 21.715], [2.268, 7.465, 23.911], [0.594, 5.006, 16.343], [0.369, 8.415, 20.668], [4.061, 8.21, 20.617], [9.274, 6.559, 22.104], [9.265, 9.129, 22.785], [2.163, 7.602, 20.294], [0.681, 5.578, 18.286], [5.395, 3.486, 18.128], [4.015, 8.029, 13.64], [3.212, 2.354, 16.999], [2.93, 8.411, 11.139], [2.492, 9.142, 12.94], [3.974, 4.827, 14.48], [7.344, 8.413, 16.405], [9.401, 7.003, 13.437], [1.286, 7.779, 10.623], [1.79, 3.49, 16.349], [9.227, 1.229, 19.761], [10.415, 6.102, 14.718], [4.878, 3.817, 12.503], [3.424, 5.91, 16.088], [2.34, 0.573, 14.747], [4.508, 8.347, 15.482], [7.006, 5.128, 13.318], [9.806, 4.431, 14.131], [9.809, 7.253, 15.996], [3.269, 7.498, 16.875], [8.022, 6.816, 16.956], [7.698, 2.852, 16.063], [4.599, 6.216, 13.267]]}, "run_times": ["melt and quench of 2 cells with the learned potential PET-MAD, 64 runs (168 atoms): 2,163 to 6,279 s each on 4 vCPUs (AMD EPYC, Intel Xeon).", "r²SCAN relaxation, 128 runs (168 atoms): 108 to 1,215 s each on 16 vCPUs (AMD EPYC, Intel Xeon).", "HSE06 single point, 4 runs (168 atoms): 489 to 774 s each on 16 vCPUs (AMD EPYC)."]}